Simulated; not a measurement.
{"series": "Si2H6* + I* → SiH3SiH2* + HI* on NbSi₂(10-12)", "what_changes": "the layer that covers the face", "about": "These values are gathered from the members' own records, and the series may have further members that aren't given here. A pair of members is compared in the methods that have both. The methods disagree on it if two put it in opposite orders, each by more than any stated margin, and it's otherwise too close to tell if one is within that margin. Signs are counted likewise. A percentage is null where the mean size is within the margin. Agreement between methods doesn't show that they're right.", "quantities": [{"quantity": "the top above the reactants, in eV", "methods_and_checks": ["Plane-wave PAW DFT. rev-vdW-DF2 made the structures and vibrations, from starts that learned potentials proposed, and r²SCAN+rVV10, optB88-vdW and RPBE are single points on those structures. optB88-vdW is close kin to rev-vdW-DF2, so their agreement shows little. RPBE has no dispersion, so it binds large fragments too weakly, to the slab and to each other. A star marks what is adsorbed. Energies are electronic, with no zero-point energy unless they say so. PET-MAD ran with D3 dispersion. A covered cell keeps its whole layer, and no barrier to getting through that is counted. Against 15 barriers of small molecules on Ru, Rh, Ir and NiAl, derived from measurements (three are those of functionals that match molecular beams, one of them RPBE), the mean absolute error was 0.41 eV (46% of the mean size) in rev-vdW-DF2, 0.50 (55%) in r²SCAN+rVV10, 0.35 (39%) in optB88-vdW and 0.16 (18%) in RPBE. On average rev-vdW-DF2 put the 7 from the gas 0.56 eV (77%) too low, the 5 splittings on the surface 0.29 eV (31%) too low and the 3 recombinations 0.28 eV (22%) too high. In rev-vdW-DF2, 29 differences between them of over 0.2 eV (0.87 on average) were 58% off, and 86% had the right sign. So rev-vdW-DF2 missed our pass mark (0.2 eV and 25%, with differences under 50% off and 85% right in sign). RPBE met it. Trends between faces are barely tested. No measured case had a halogen, a precursor or a large ligand, or was on Mo or a silicide. That check is of clean faces. Among spectators only two values were checked, water's binding among O on Ru and CO's barrier to burning among O on Rh (with 0.44 of a layer, against the measured 0.5), and the mean absolute error was 0.18 eV (20% of the mean size) in rev-vdW-DF2, 0.33 (37%) in r²SCAN+rVV10, 0.18 (21%) in optB88-vdW and 0.27 (30%) in RPBE. These are too few for a pass."], "members": [{"member": "none", "note": "On the lowest proposed path DFT couldn't converge this step's saddle, so the barrier is only an estimate, which may be too high or too low.", "rev-vdW-DF2": 1.33, "r²SCAN+rVV10": 1.47, "optB88-vdW": 1.25, "RPBE": 1.28}, {"member": "I*, 8 in the cell, or 5.2 a nm²", "note": "Its own record lists doubts. ", "rev-vdW-DF2": 3.21, "r²SCAN+rVV10": 3.49, "optB88-vdW": 3.48, "RPBE": 3.52}], "agreement": {"margin": 0.05, "all methods but RPBE": {"on_each_member's_sign": {"agree": 2, "disagree": 0}, "on_each_pair's_order": {"agree": 1, "disagree": 0}}, "all methods": {"on_each_member's_sign": {"agree": 2, "disagree": 0}, "on_each_pair's_order": {"agree": 1, "disagree": 0}}, "r²SCAN+rVV10 against rev-vdW-DF2": {"on_each_member's_sign": {"agree": 2, "disagree": 0}, "on_each_pair's_order": {"agree": 1, "disagree": 0}, "mean_difference": 0.21, "mean_absolute_difference_as_percent_of_the_mean_size": 9.3, "mean_absolute_difference_in_changes_between_members_as_percent_of_their_mean_size": 7.4}, "optB88-vdW against rev-vdW-DF2": {"on_each_member's_sign": {"agree": 2, "disagree": 0}, "on_each_pair's_order": {"agree": 1, "disagree": 0}, "mean_difference": 0.095, "mean_absolute_difference_as_percent_of_the_mean_size": 7.7, "mean_absolute_difference_in_changes_between_members_as_percent_of_their_mean_size": 18.6}, "RPBE against rev-vdW-DF2": {"on_each_member's_sign": {"agree": 2, "disagree": 0}, "on_each_pair's_order": {"agree": 1, "disagree": 0}, "mean_difference": 0.13, "mean_absolute_difference_as_percent_of_the_mean_size": 7.9, "mean_absolute_difference_in_changes_between_members_as_percent_of_their_mean_size": 19.1}}}]}